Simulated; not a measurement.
{"formula": "Sc6AsTe3S2", "space_group": "C2/m", "property": "orbital make-up of the electronic states", "method": {"name": "r²SCAN, with Löwdin's projections of the states", "program": "our DFT code", "known_error": "In our tests on 61 crystals, our DFT code and VASP agreed within 0.05 eV on a centre and 1 point on a share nine times in ten, but another choice of orbitals often changes a share by 10 to 60% of itself, and typically moves a centre by 0.1 eV, or by 0.3 for an early metal's d and 0.7 for a metal's p."}, "notes": ["Our DFT code projects the states on free atoms' orbitals, made orthogonal by Löwdin's method, and our own script averages over energy, so counts and shares are approximate.", "A shell's centre is the mean energy of the middle 80% of its filled states, over all its element's atoms, and its marks are the means around their 10% and 90% points. Its count includes its share of the bonds, so a formally empty shell has one too.", "Energies are from the Fermi level, and states are counted down to −17 eV. A shell may have gaps between its marks, so its centre is a mean and needn't be a level. Weight in a distant band can pull a mark far out, and the centre too.", "Densities of states are of both spins, and are converged to about 5%, except beside narrow peaks and in dips. Those at the Fermi level are averaged over about 0.1 eV, so beside a steep edge they take in its tail.", "The rest of the states lies in shells that aren't named, such as most elements' outer s, or in no orbital, as between the atoms. Most metals' empty p shells aren't projected on, so their neighbours' counts and shares take in part of that weight.", "The d shell of Sc is wide enough to take in part of the neighbours' states, so its weight in the filled states and at the Fermi level can be too high.", "These states are calculated without spin–orbit coupling, which would split Te 5p."], "structure": {"cell": {"a": 6.771, "b": 11.725, "c": 6.978, "beta": 108.85}, "sites": [["Sc", "4i", 0.2727, 0, 0.7974], ["Sc", "8j", 0.238, 0.1698, 0.2041], ["As", "2a", 0, 0, 0], ["Te", "2d", 0, 0.5, 0.5], ["Te", "4h", 0, 0.1649, 0.5], ["S", "4g", 0, 0.3331, 0]], "relaxed_in": "r²SCAN", "starting_structure": "a calculated one from the Alexandria database"}, "values": {"filled_shells": {"Sc 3d": {"electrons_per_atom": 2.0, "centre_eV": -2.91, "lower_mark_eV": null, "upper_mark_eV": -0.2}, "As 4s": {"electrons_per_atom": 1.6, "centre_eV": -11.72, "lower_mark_eV": -11.9, "upper_mark_eV": -11.1}, "As 4p": {"electrons_per_atom": 4.1, "centre_eV": -3.57, "lower_mark_eV": -5.3, "upper_mark_eV": -2.6}, "Te 5s": {"electrons_per_atom": 1.7, "centre_eV": -12.36, "lower_mark_eV": -12.9, "upper_mark_eV": -11.3}, "Te 5p": {"electrons_per_atom": 4.7, "centre_eV": -3.94, "lower_mark_eV": -5.7, "upper_mark_eV": -2.3}, "S 3p": {"electrons_per_atom": 4.7, "centre_eV": -5.66, "lower_mark_eV": -6.5, "upper_mark_eV": -4.2}}, "states_at_the_fermi_level_per_eV_per_atom": 0.44, "mean_states_per_eV_per_atom_in_ranges_from_the_fermi_level": {"−1.5 to 0 eV": 0.28, "−0.3 to 0 eV": 0.48, "0 to 0.3 eV": 0.42, "0 to 1.5 eV": 0.91}, "shares_at_the_fermi_level_percent": {"Sc 3d": 87, "Te 5p": 4, "S 3p": 1, "As 4p": 1, "the rest": 7}, "states_at_the_fermi_level_per_eV_per_atom_of_its_element": {"Sc 3d": 0.76, "As 4s": 0.004, "As 4p": 0.048, "Te 5s": 0.004, "Te 5p": 0.071, "S 3p": 0.028}}, "ground_state": {"method": "r²SCAN", "program": "our DFT code", "energy_above_hull_meV_per_atom": 51, "magnetic_order": "none"}, "notes_on_the_results": {"notes": ["Part of Sc 3d lies far down, among the s bands, which pull its lower mark down to −8.1 eV, so that isn't given as a value.", "Within 1.5 eV of the Fermi level the density of states, per eV and atom and averaged over about 0.1 eV, is highest (2.08) at the upper end of that range. Within 1.5 eV of the Fermi level it is lowest (0.046) at the lower end of that range."]}, "run_times": {"this_property": ["Our DFT code, r²SCAN single point with density of states (12 atoms, 294 k-points, 1,440-point k-mesh for the density of states): 60 s on 16 vCPUs (AMD EPYC)."]}}